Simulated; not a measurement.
{"formula": "ZnIn2TeSe3", "space_group": "P1", "property": "point defect", "of": {"defect": "interstitial H"}, "method": {"name": "r²SCAN+rVV10 supercell at one k-point, searched from several starting structures in PBEsol, corrected for its size, and set against HSE06's band edges", "program": "VASP 6.6.1, with our DFT code for the band edges and the permittivity, and pydefect 0.10.1 for the correction", "known_error": "Hydrogen's levels were 0.07 eV from measured ones on average in eight semiconductors; formation energies were 0.5 eV off for Schottky and Frenkel pairs, nearly all in halides, and a like calculation of neutral oxygen vacancies was 0.8 eV off."}, "notes": ["Charges from +1 to −1 were calculated, in a supercell of 49 atoms whose images lie 11.0 Å apart. There, at one mean-value k-point, away from Γ, VASP relaxed twelve defect structures with PBEsol, and then, with r²SCAN+rVV10, the best at each charge that the defect held. A relaxation stops, often at its first step in the second functional, once it is predicted to gain under 4 meV more in the first or 8 meV in the second, and that gain is counted. One that runs out of steps may have up to 50 meV left. The size correction (after Kumagai and Oba) uses a static permittivity of 10.3 to 11.1 by axis.", "H₂ is taken as no richer than at 1000 K and 1 bar, and all else is at 0 K.", "Only its likeliest places were calculated, so a lower one may have been missed. Only the nearest neighbours are listed, so longer bonds may be left out.", "The remaining notes are on the crystal's structure and ground state.", "The gap in r²SCAN+rVV10 is typically 20 to 30% too narrow, by our tests."], "structure": {"cell": {"a": 5.817, "b": 5.836, "c": 7.105, "alpha": 113.3, "beta": 113.18, "gamma": 90.82}, "sites": [["Zn", "1a", 0, 0, 0], ["In", "1a", 0.2588, 0.7745, 0.5139], ["In", "1a", 0.4881, 0.5154, 0.0026], ["Te", "1a", 0.8619, 0.3536, 0.2822], ["Se", "1a", 0.0892, 0.1414, 0.7466], ["Se", "1a", 0.385, 0.9214, 0.26], ["Se", "1a", 0.6464, 0.6243, 0.7455]], "relaxed_in": "r²SCAN+rVV10", "starting_structure": "a calculated one from the Open Quantum Materials Database"}, "values": {"host_band_gap_eV": 1.66, "stable_charges": [1, -1], "transition_levels": [{"charges": "+1/-1", "above_valence_band_eV": 1.3, "below_conduction_band_eV": 0.36}], "formation_energy_with_fermi_level_at_valence_band_top_eV": {"+1": 0.58, "-1": 3.17}, "formation_energy_with_fermi_level_in_mid_gap_eV": 1.4, "growth_for_these_energies": {"favours_the_defect": "most", "chemical_potentials_from_elements_at_0_K_eV": {"H": -0.71}, "in_equilibrium_with": ["H₂ gas at 1000 K and 1 bar"]}}, "ground_state": {"method": "r²SCAN+rVV10", "program": "our DFT code", "energy_above_hull_meV_per_atom": 9, "magnetic_order": "none"}, "notes_on_the_results": {"notes": ["Aligned by the mean electrostatic potential, HSE06's valence-band top lies 0.23 eV below r²SCAN+rVV10's, and its conduction-band bottom 0.20 eV above r²SCAN+rVV10's, whose gap is 1.23 eV with the supercell's settings. These values leave out spin–orbit coupling, which narrows the ground state's gap by 0.10 eV. Unless it is said below, a deep level stays put while those edges move, so its depth changes by that edge's shift.", "The level (+1/−1) takes more than one electron at once (negative U), and there the charge 0 lies 0.34 eV higher by a hydrogen-like estimate.", "At a charge of +1, it has 1 Se at 1.51 Å. At a charge of −1, it has 2 In at 1.88 to 2.10 Å."]}, "run_times": {"this_property": ["Our DFT code, r²SCAN single point (7 atoms, 4×4×4 k-mesh): 17 s on 4 vCPUs (AMD EPYC).", "Our DFT code, r²SCAN single point (7 atoms, 240 k-points): 18 s on 16 vCPUs (AMD EPYC).", "Our DFT code, r²SCAN single point with band energies (7 atoms, 4×4×4 k-mesh, bands at 196 k-points): 18 s on 16 vCPUs (AMD EPYC).", "Our DFT code, r²SCAN single point with band energies (7 atoms, 4×4×4 k-mesh, bands at 7 k-points): 17 s on 4 vCPUs (AMD EPYC).", "Our DFT code, HSE06 single point with band energies (7 atoms, 100 k-points, bands at 2 k-points): 4.0 min on 16 vCPUs (AMD EPYC).", "Our DFT code, r²SCAN single point with band energies (7 atoms, 100 k-points, bands at 4 k-points): 18 s on 4 vCPUs (AMD EPYC).", "Our DFT code, r²SCAN DFPT Γ-point phonons, permittivity and Born charges with their ground state (7 atoms, 150 k-points, 648-point k-mesh for the density and further k-points of its own for the field's response): 4.7 min on 16 vCPUs (AMD EPYC).", "pydefect, finite-size charge corrections, 19 runs: 2 to 3 s each on 4 vCPUs, summing to 41 s.", "Its runs, timed or not, include those on the perfect crystal, and any on an element, but not those behind its hull of competing phases."]}}